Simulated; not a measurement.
{"formula": "WSe2", "space_group": "P6_3/mmc", "property": "relaxed structure and ground state", "method": {"name": "r²SCAN+rVV10", "program": "dft", "spin_orbit_shift_from": {"band gap": "r²SCAN+rVV10+SOC", "formation energy": "r²SCAN+rVV10+SOC"}, "in_general": "The crystal is relaxed with density functional theory in a plane-wave PAW code, using r²SCAN+rVV10, with spin. That is r²SCAN, a meta-GGA functional, with the nonlocal rVV10 term for dispersion forces. DFT starts from a learned potential's guess (PET-MAD or PET-OMat) where that lies near the starting structure, and from the starting structure too where the guess goes far. A few collinear magnetic orders are tried wherever a moment survives, and the relaxation keeps the starting symmetry unless such an order lowers it. All this is at 0 K, for perfectly ordered crystals, without zero-point energy, spin–orbit coupling or a Hubbard U."}, "values": {"volume_Å3_per_atom": 20.67, "density_g_per_cm3": 9.15, "formation_energy_eV_per_atom": -0.614, "cohesive_energy_eV_per_atom": 5.21, "band_gap_eV": 1.12, "least_direct_gap_eV": 1.61, "formation_energy_with_spin_orbit_eV_per_atom": -0.59, "band_gap_with_spin_orbit_eV": 1.04, "magnetic_order": "none"}, "structure": {"cell": {"a": 3.3, "c": 13.149}, "sites": [["W", "2c", "1/3", "2/3", 0.25], ["Se", "4f", "1/3", "2/3", 0.6233]], "relaxed_in": "r²SCAN+rVV10", "starting_structure": "a measured one from the Crystallography Open Database", "before_relaxation": {"space_group": "P6_3/mmc", "cell": {"a": 3.282, "c": 12.96}, "sites": [["W", "2c", "1/3", "2/3", 0.25], ["Se", "4f", "1/3", "2/3", 0.6211]]}}, "measured": ["Measured at an unlisted temperature: a = 3.282 Å and c = 12.960 Å (Schutte et al., Journal of Solid State Chemistry, 1987; COD 9012193). The relaxed volume is 2.6% larger. In the measured cell, the relaxed fractional coordinates put every atom within 0.03 Å of its measured place."], "notes_on_the_results": {"notes": ["Relaxed WSe₂: space group P6_3/mmc, 6 atoms in the primitive cell, 20.67 Å³ per atom, 9.15 g/cm³", "Neighbours: W has 6 Se at 2.53 Å and 6 W at 3.30 Å [WSe₆ trigonal prism]. Se has 3 W at 2.53 Å.", "The strongest bonds, judged by their lengths, form layers, and the shortest contact between those is Se–Se at 3.76 Å.", "Formation energy: −0.614 eV per atom, from bcc W (space group Im-3m) and trigonal Se (space group P3_121).", "Magnetism: no moments survive from a start with parallel spins.", "Band gap (r²SCAN+rVV10): 1.12 eV, indirect, from Γ to a point near k = (0.18, 0.18, 0). The least direct gap is 1.61 eV, at K. Here k is in the reciprocal axes of the conventional cell.", "Band gap in r²SCAN+rVV10, with spin–orbit coupling: 1.04 eV, against 1.12 eV without it. With it the least direct gap is 1.39 eV.", "In r²SCAN+rVV10 the coupling raises the formation energy by 0.024 eV per atom, to −0.590."]}, "run_times": {"this_calculation": ["r²SCAN+rVV10 single point, 2 runs (6 atoms): 5 s (72 k-points) and 12 s (98 k-points, spin-polarised) on 4 vCPUs (Intel Xeon).", "r²SCAN+rVV10 relaxation, 3 runs (6 atoms): from 3 s (98 k-points, 2 steps) to 14 s (363 k-points, 4 steps) on 4 vCPUs, summing to 25 s.", "r²SCAN+rVV10 single point with band energies, 2 runs (6 atoms, 98 k-points): 7 s (bands at 70 k-points) and 11 s (bands at 27 k-points) on 4 vCPUs (Intel Xeon).", "r²SCAN+rVV10+SOC single point with band energies (6 atoms, 72 k-points, bands at 9 k-points): 26 s on 4 vCPUs (Intel Xeon).", "Together these used 5.7 vCPU-minutes."]}}